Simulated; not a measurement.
{"formula": "InNp2F8", "space_group": "C2/m", "property": "relaxed structure and formation energy", "method": {"name": "r²SCAN", "program": "dft", "known_error": "On compounds of Pa to Cm in our tests, with or without rVV10, it missed over 50 measured formation enthalpies by 0.07 to 0.08 eV per atom and 147 volumes by 2.2% on average."}, "notes": ["A learned potential took the relaxation's first steps, and DFT finished it. No distortion of lower symmetry was looked for, except any that an order of spins or orbitals brings, so the crystal may be unstable against one.", "The values with spin–orbit coupling rest on a further run, with no atom moved and the spins started along c. All the others leave it out. With Pa to Cm we haven't tested the coupling's effect on the formation energy against measurement, and it can differ much between functionals and between programs.", "The hull is built from a list of measured and predicted phases of these elements, in the same method. Most of those were relaxed by a learned potential and then loosely by DFT, which in a few left the potential's cell as it was.", "In our tests the cohesive energies of Th to Cm missed by up to 1 eV per atom.", "The states at the Fermi level are averaged over about 0.1 eV.", "A label such as F1 counts that element's sites, in the structure's order.", "The formation energy is relative to tetragonal In, α-Np and F₂ molecules.", "Our list of phases has no other structure of this formula, so none was compared.", "A partly filled 5f shell has several states in r²SCAN, and a calculation can end in one that is up to 0.1 eV per atom above the lowest, with another gap and another ranking of the magnetic orders.", "The moments on neptunium are the spins alone, without the orbital moment, which opposes the spin and is usually as large or larger. The real moments on neptunium, and their order, may be quite different, or they may vanish.", "Neptunium has no stable isotope, so this crystal is radioactive.", "r²SCAN can give a metal moments that are too large, or that the real one lacks, and can choose the wrong order."], "caution": "Some of these results are doubtful; see the notes after them.", "values": {"formation_energy_eV_per_atom": -3.668, "energy_above_hull_meV_per_atom": 82, "cohesive_energy_eV_per_atom": 5.32, "band_gap_eV": 0.0, "states_at_fermi_level_per_eV_per_atom": 0.77, "unenhanced_sommerfeld_coefficient_mJ_per_K2_per_mol_of_atoms": 1.82, "density_g_per_cm3": 7.07, "volume_Å3_per_atom": 15.83, "magnetic_order": "ferromagnetic", "kind_of_order_is_decided_in_this_method": false, "net_moment_μB_per_formula_unit": 7.0, "formation_energy_with_spin_orbit_eV_per_atom": -3.645, "band_gap_with_spin_orbit_eV": 0.0, "states_at_fermi_level_with_spin_orbit_per_eV_per_atom": 0.8, "dimensions_of_bonding": 3, "is_polar": false, "nearest_neighbours_Å": {"Np–F": 2.32, "In–F": 2.89}, "neighbours": {"In": "12 F at 2.89 to 3.15 Å [InF₁₂ cuboctahedron]", "Np": "8 F (4 at 2.32, 2 at 2.33 and 2 at 2.38 Å)", "F1": "2 Np at 2.32 Å (147° apart) and 1 In at 2.91 Å", "F2": "2 Np at 2.33 Å (113° apart) and 1 In at 2.89 Å", "F3": "2 Np at 2.32 and 2.38 Å (114° apart) and 2 In at 2.99 and 3.15 Å"}, "shortest_distances_of_other_pairs_Å": {"Np–Np": 3.89}, "lowest_mixture_of_other_formulas": [{"formula": "NpF3", "space_group": "P6_3cm", "share_of_atoms": 0.727, "formation_energy_eV_per_atom": -4.219, "structure_is_by_analogy": true}, {"formula": "InF2", "space_group": "C2/c", "share_of_atoms": 0.273, "formation_energy_eV_per_atom": -2.498, "structure_is_from": "Alexandria"}], "energy_above_that_mixture_meV_per_atom": 82}, "structure": {"cell": {"a": 7.183, "b": 11.016, "c": 4.459, "beta": 99.31}, "sites": [["In", "2a", 0, 0, 0], ["Np", "4h", 0, 0.3235, 0.5], ["F", "4g", 0, 0.2641, 0], ["F", "4i", 0.3988, 0, 0.2349], ["F", "8j", 0.1915, 0.1468, 0.575]], "relaxed_in": "r²SCAN", "before_relaxation": {"source": "a calculated one from the Alexandria database", "space_group": "C2/m", "cell": {"a": 7.228, "b": 11.178, "c": 4.508, "beta": 98.51}, "sites": [["In", "2a", 0, 0, 0], ["Np", "4h", 0, 0.3243, 0.5], ["F", "4g", 0, 0.2745, 0], ["F", "4i", 0.3988, 0, 0.2422], ["F", "8j", 0.1894, 0.1486, 0.5692]]}}, "notes_on_the_results": {"notes": ["Through its 12 F, In shares faces with 2 In and 4 Np, edges with 4 Np, and corners with 4 Np. Through its 8 F, Np shares faces with 2 In, edges with 2 In and 3 Np, and corners with 2 In and 2 Np.", "The magnetic order is undecided, since the lowest states are too close to rank with confidence.", "A distortion to a lower symmetry strains the crystal by up to 1.3% and shifts atoms by up to 0.09 Å, which is averaged out in the structure that is given. Before that averaging, Np has 8 F at 2.30 to 2.39 Å.", "Its Fermi level lies about 0.1 eV above a gap of about 0.5 eV, with 1 electron between them for every 11 atoms, and about 0.1 eV below a gap of about 1.1 eV, with 1 hole between them for every 11 atoms. r²SCAN puts the filled 5f levels of neptunium too high and the empty ones too low, which can close a gap, and then makes its magnetic order unreliable. Such salts are usually insulators, so the real crystal may well have a gap."]}, "run_times": {"relaxation_and_ground_state": ["The learned potential PET-OMat, first guess at the structure, which DFT may not use (11 atoms): 10 s on 4 vCPUs (AMD EPYC).", "r²SCAN single point (11 atoms, 60 k-points, spin-polarised): 59 s on 4 vCPUs (Intel Xeon).", "r²SCAN single point, 23 runs (spin-polarised): from 25 s (22 atoms, 96 k-points, light settings) to 15 min (44 atoms, 48 k-points, light settings) on 16 vCPUs (Intel Xeon), summing to 76 min.", "r²SCAN relaxation, 7 runs (spin-polarised): from 3.8 min (11 atoms, 768 k-points, 2 steps) to 1.9 h (44 atoms, 192 k-points, 2 steps) on 16 vCPUs (Intel Xeon), summing to 3.1 h.", "r²SCAN relaxation (44 atoms, 72 k-points, spin-polarised, 14 steps): 4.8 h on 32 vCPUs (Intel Xeon).", "r²SCAN relaxation, with its SCF unconverged, 2 runs (44 atoms, spin-polarised): 22 min (72 k-points) and 61 min (192 k-points) on 16 vCPUs (Intel Xeon).", "r²SCAN relaxation, out of memory (44 atoms, 192 k-points, spin-polarised): 7 s on 32 vCPUs (Intel Xeon).", "r²SCAN single point with band energies, 2 runs (11 atoms, 560 k-points, spin-polarised): 3.8 min (bands at 44 k-points) and 4.8 min (bands at 697 k-points) on 16 vCPUs (Intel Xeon).", "r²SCAN single point with density of states (11 atoms, 120 k-points, 960-point k-mesh for the density of states, spin-polarised): 1.8 min on 16 vCPUs (Intel Xeon).", "r²SCAN+SOC single point with density of states (11 atoms, 120 k-points, 960-point k-mesh for the density of states): 19 min on 16 vCPUs (Intel Xeon).", "Together these used 253 vCPU-hours."]}}